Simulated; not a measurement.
{"formula": "LaRhPd2Al4", "space_group": "R-3m", "property": "orbital make-up of the electronic states", "method": {"name": "r²SCAN, with Löwdin's projections of the states", "program": "our DFT code", "known_error": "In our tests on 61 crystals, our DFT code and VASP agreed within 0.05 eV on a centre and 1 point on a share nine times in ten, but another choice of orbitals often changes a share by 10 to 60% of itself, and typically moves a centre by 0.1 eV, or by 0.3 for an early metal's d and 0.7 for a metal's p."}, "notes": ["Our DFT code projects the states on free atoms' orbitals, made orthogonal by Löwdin's method, and our own script averages over energy, so counts and shares are approximate.", "A shell's centre is the mean energy of the middle 80% of its filled states, over all its element's atoms, and its marks are the means around their 10% and 90% points. Its count includes its share of the bonds, so a formally empty shell has one too.", "Energies are from the Fermi level, and states are counted down to −12 eV, or −17 for La 5d and Al 3p. A shell may have gaps between its marks, so its centre is a mean and needn't be a level. Weight in a distant band can pull a mark far out, and the centre too.", "Densities of states are of both spins, and are converged to about 5%, except beside narrow peaks and in dips. Those at the Fermi level are averaged over about 0.1 eV, so beside a steep edge they take in its tail.", "The rest of the states lies in shells that aren't named, such as most elements' outer s, or in no orbital, as between the atoms. Most metals' empty p shells aren't projected on, so their neighbours' counts and shares take in part of that weight.", "The d shell of La is wide enough to take in part of the neighbours' states, so its weight in the filled states and at the Fermi level can be too high.", "The f shell of La is empty in the free atom, so its count is mixed in from other states, and its weight in the filled states and at the Fermi level depends much on the projection."], "structure": {"cell": {"a": 4.239, "c": 27.795}, "sites": [["La", "3a", 0, 0, 0], ["Rh", "3b", 0, 0, 0.5], ["Pd", "6c", 0, 0, 0.2296], ["Al", "6c", 0, 0, 0.1352], ["Al", "6c", 0, 0, 0.4088]], "relaxed_in": "r²SCAN", "starting_structure": "a calculated one from the Alexandria database"}, "values": {"filled_shells": {"La 5d": {"electrons_per_atom": 2.1, "centre_eV": -1.62, "lower_mark_eV": -4.9, "upper_mark_eV": -0.3}, "La 4f": {"electrons_per_atom": 0.1, "centre_eV": -1.04, "lower_mark_eV": -3.9, "upper_mark_eV": -0.1}, "Rh 4d": {"electrons_per_atom": 8.5, "centre_eV": -3.32, "lower_mark_eV": -5.8, "upper_mark_eV": -1.7}, "Pd 4d": {"electrons_per_atom": 9.3, "centre_eV": -4.1, "lower_mark_eV": -5.8, "upper_mark_eV": -2.5}, "Al 3p": {"electrons_per_atom": 2.1, "centre_eV": -3.53, "lower_mark_eV": -7.4, "upper_mark_eV": -0.7}}, "states_at_the_fermi_level_per_eV_per_atom": 0.42, "mean_states_per_eV_per_atom_in_ranges_from_the_fermi_level": {"−1.5 to 0 eV": 0.46, "−0.3 to 0 eV": 0.48, "0 to 0.3 eV": 0.43, "0 to 1.5 eV": 0.42}, "shares_at_the_fermi_level_percent": {"Al 3p": 34, "La 5d": 24, "Rh 4d": 13, "Pd 4d": 12, "La 4f": 4, "the rest": 14}, "states_at_the_fermi_level_per_eV_per_atom_of_its_element": {"La 5d": 0.79, "La 4f": 0.12, "Rh 4d": 0.42, "Pd 4d": 0.21, "Al 3p": 0.28}}, "ground_state": {"method": "r²SCAN", "program": "our DFT code", "energy_above_hull_meV_per_atom": 89, "magnetic_order": "none"}, "notes_on_the_results": {"notes": ["Within 1.5 eV of the Fermi level the density of states, per eV and atom and averaged over about 0.1 eV, is highest (0.62) at −1.35 eV. Within 1.5 eV of the Fermi level it is lowest (0.27) at +1.45 eV."]}, "run_times": {"this_property": ["Our DFT code, r²SCAN single point with density of states (8 atoms, 10×10×10 k-mesh, 18×18×18 k-mesh for the density of states): 22 s on 16 vCPUs (AMD EPYC)."]}}